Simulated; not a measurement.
{"formula": "Sc3Ag4Ge2Si2", "space_group": "Immm", "property": "plasma frequency and Fermi velocity", "method": {"name": "r²SCAN", "program": "The DFT code and BoltzTraP2 26.3.1", "known_error": "In our tests on 28 metals, its plasma frequencies missed the measured ones by 13% in the median and were mostly too high, most of all in the magnets Fe and FeSn, at 1.7 and 2.6 times the measured."}, "notes": ["BoltzTraP2 interpolated the bands from 454 irreducible k-points. The sums over the Fermi surface are at 300 K, without spin–orbit coupling. The plasma frequency is Drude's, unscreened. All electrons are taken to have one mean free path λ, which isn't calculated. Correlations that make electrons heavier are left out."], "structure": {"cell": {"a": 4.115, "b": 6.968, "c": 13.784}, "sites": [["Sc", "2a", 0, 0, 0], ["Sc", "4j", 0.5, 0, 0.3769], ["Ag", "8l", 0, 0.3001, 0.3254], ["Ge", "4h", 0, 0.1837, 0.5], ["Si", "4i", 0, 0, 0.2162]], "relaxed_in": "r²SCAN", "starting_structure": "a calculated one from the Open Quantum Materials Database"}, "values": {"plasma_frequency_eV": 2.85, "rms_fermi_velocity_1e5_m_per_s": 4.77, "resistivity_times_mean_free_path_1e-16_ohm_m2": 32.4, "lowest_plasma_frequency_eV": 1.93, "highest_plasma_frequency_eV": 3.54, "resistivity_times_mean_free_path_along_best_axis_1e-16_ohm_m2": 23.9, "resistivity_times_mean_free_path_along_worst_axis_1e-16_ohm_m2": 69.2}, "ground_state": {"method": "r²SCAN", "program": "dft", "energy_above_hull_meV_per_atom": 79, "magnetic_order": "none"}, "notes_on_the_results": {"notes": ["The plasma frequency is 3.54 eV along a, 2.85 along b and 1.93 along c, with a root mean square of 2.85. On their own k-mesh, these sums have 0.25 states per eV and atom at the Fermi level.", "The resistivity times λ is 23.9 × 10⁻¹⁶ Ω m² along a, 27.5 along b and 69.2 along c, with a harmonic mean of 32.4."]}, "run_times": {"this_property": ["r²SCAN single point with band energies, 5 runs (11 atoms, 240 k-points): from 7 s (bands at 77 k-points) to 20 s (bands at 320 k-points) on 16 vCPUs (Intel Xeon), summing to 71 s.", "BoltzTraP2, band interpolation and Boltzmann transport, 3 runs (11 atoms, 5 bands): from 3 s (77 irreducible k-points) to 4 s (454 irreducible k-points) on 4 vCPUs (AMD EPYC), summing to 10 s.", "Together these used 20 vCPU-minutes."]}}